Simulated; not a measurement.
{"material": "amorphous In₂Ti₂O₇ on Ge₇Sn", "family": "amorphous insulators on silicon, germanium and other cubic channels", "design": {"channel": "Ge7Sn", "host": "In", "guest": "Ti", "share": 0.5, "nitrogen": 0}, "what": "one periodic stack of amorphous In₂Ti₂O₇ and Ge₇Sn(001), with two interfaces", "formula": "In26Sn12Ti26Ge76O107", "method": "A stack is periodic, with two abrupt interfaces on Ge₇Sn(001), and has no native oxide, interlayer, hydrogen or fixed charge. The insulator has just enough extra anions to take the electrons of the faces' cut bonds. The channel is an unstrained, ordered cell of eight atoms, and not a random alloy. The insulator was melted and quenched between the faces by the learned potential PET-MAD, with every mass set to 25 u, under restraints that keep the channel whole, its back bonds free of anions, the anions apart and the film unpolarised. Then r²SCAN relaxed it for up to about eight steps at one k-point, with the channel's inner planes held, and lined up the two sides by the potentials at their atoms. The insulator's edges are medians over 6 cells of the glass alone, which PET-MAD quenched and r²SCAN relaxed. They are from PBE0 with 1/ε∞ of exact exchange, in one snapshot of PET-MAD's zero-point and 300 K vibrations. The channel's edges are HSE06's at r²SCAN's lattice, with the valence edge raised as spin–orbit coupling raises r²SCAN's. The code is our DFT code, but for the channel's lattice and spin–orbit shift and the glass's ε∞, which are VASP's.", "check_against_measurements": {"summary": "This method failed its check, against internal photoemission from one group on 12 channels and photoemission from seven groups on silicon. Between channels, a change in the insulator's conduction edge over the channel's valence edge was 0.68 eV off (root mean square), where 0.5 was allowed and predicting no change gives 0.70. A change of insulator was 0.69 eV off for electrons, against 0.64, and 0.87 for holes, against 0.92. Without silica, both were about twice as far off as predicting no change. Against internal photoemission, the conduction edges of insulators other than silica lay 0.5 eV too low on silicon, on average, and 0.5 eV too high on germanium. Barriers for holes were 0.7 eV too high on average, and Al₂O₃'s and HfO₂'s on silicon 0.9 to 2.3 eV too high. Nine of the alloy channels weren't compared, SiGe among them. The channel's gap, which the barrier for electrons subtracts, is unchecked, as are the density, the permittivity and the bonds.", "properties": {}}, "caveats": ["The potential feels no long-range field, and it sets where the ions near the interface end up, and so the interface's dipole. Melting eight pairs again in r²SCAN moved their mean barriers by up to 0.7 eV, and the standard errors leave that out.", "A stack has a gap if r²SCAN gives it over 0.3 eV at its one k-point. The others are averaged in, and the mean is unsound if they are the majority.", "By our own rule, a cell is partly crystallised if its cations' strongest Bragg peak is over half a perfect crystal's. Glassy ones have 0.15 to 0.4 of it, and some lie between.", "The hybrid's gaps of these glasses can miss those of real films by about 2 eV either way. Silica's is 9.9 eV against a measured 8.9 (Afanas'ev and Stesmans, 2000)."], "caution": "Some of these results are doubtful; see the notes after them.", "this_stack": {"electron_barrier_ev": 0.887, "hole_barrier_ev": 3.495, "r2scan_gap_at_one_k_point_ev": 0.093}, "mean_of_all_stacks": {"electron_barrier_ev": 0.97, "hole_barrier_ev": 3.413, "percent_with_a_gap": 90.0}, "partly_crystallised": false, "strongest_bragg_peak_of_the_cations": 0.206, "mean_atom_of_the_channel_faces": {"bonds_to_insulator_anions": 2.062, "bonds_to_insulator_cations": 0.0, "bonds_along_the_face": 0.0, "share_with_under_four_bonds": 0.0}, "largest_force_left_ev_angstrom": 0.29, "quench_ps": 13.8, "structure_from_learned_potential": {"lattice_angstrom": [[11.592, 0.0, 0.0], [0.0, 11.592, 0.0], [0.0, 0.0, 34.876]], "sites_fractional": [["Ge", 0.9796, 0.9453, 0.4222], ["Ge", 0.2715, 0.2766, 0.4127], ["Ge", 0.0102, 0.4733, 0.4212], ["Ge", 0.1861, 0.7082, 0.4258], ["Ge", 0.5015, 0.9312, 0.4184], ["Ge", 0.7055, 0.2402, 0.4127], ["Ge", 0.4858, 0.4776, 0.42], ["Ge", 0.7588, 0.7606, 0.416], ["Ge", 0.1312, 0.3775, 0.3718], ["Sn", 0.4068, 0.1155, 0.3853], ["Ge", 0.117, 0.8579, 0.3753], ["Sn", 0.3825, 0.6599, 0.3893], ["Ge", 0.615, 0.3818, 0.3701], ["Sn", 0.88, 0.1208, 0.383], ["Ge", 0.6388, 0.8693, 0.3698], ["Sn", 0.8754, 0.6056, 0.3782], ["Ge", 0.0025, 0.2503, 0.3344], ["Ge", 0.251, 0.9978, 0.3376], ["Ge", 0.9957, 0.743, 0.3326], ["Ge", 0.2582, 0.5117, 0.3354], ["Ge", 0.4988, 0.2481, 0.3318], ["Ge", 0.7554, 0.0042, 0.3329], ["Ge", 0.5046, 0.7504, 0.3324], ["Ge", 0.744, 0.4969, 0.3312], ["Ge", 0.125, 0.125, 0.2922], ["Ge", 0.375, 0.375, 0.2922], ["Ge", 0.125, 0.625, 0.2922], ["Ge", 0.375, 0.875, 0.2922], ["Ge", 0.625, 0.125, 0.2922], ["Ge", 0.875, 0.375, 0.2922], ["Ge", 0.625, 0.625, 0.2922], ["Ge", 0.875, 0.875, 0.2922], ["Ge", 0.0041, 0.9959, 0.252], ["Ge", 0.2459, 0.2541, 0.252], ["Ge", 0.0041, 0.4959, 0.252], ["Ge", 0.2459, 0.7541, 0.252], ["Ge", 0.5041, 0.9959, 0.252], ["Ge", 0.7459, 0.2541, 0.252], ["Ge", 0.5041, 0.4959, 0.252], ["Ge", 0.7459, 0.7541, 0.252], ["Ge", 0.125, 0.375, 0.2091], ["Sn", 0.375, 0.125, 0.2091], ["Ge", 0.125, 0.875, 0.2091], ["Sn", 0.375, 0.625, 0.2091], ["Ge", 0.625, 0.375, 0.2091], ["Sn", 0.875, 0.125, 0.2091], ["Ge", 0.625, 0.875, 0.2091], ["Sn", 0.875, 0.625, 0.2091], ["Ge", 0.0041, 0.2541, 0.1662], ["Ge", 0.2459, 0.9959, 0.1662], ["Ge", 0.0041, 0.7541, 0.1662], ["Ge", 0.2459, 0.4959, 0.1662], ["Ge", 0.5041, 0.2541, 0.1662], ["Ge", 0.7459, 0.9959, 0.1662], ["Ge", 0.5041, 0.7541, 0.1662], ["Ge", 0.7459, 0.4959, 0.1662], ["Ge", 0.125, 0.125, 0.126], ["Ge", 0.375, 0.375, 0.126], ["Ge", 0.125, 0.625, 0.126], ["Ge", 0.375, 0.875, 0.126], ["Ge", 0.625, 0.125, 0.126], ["Ge", 0.875, 0.375, 0.126], ["Ge", 0.625, 0.625, 0.126], ["Ge", 0.875, 0.875, 0.126], ["Ge", 0.9938, 0.0029, 0.083], ["Ge", 0.2633, 0.2429, 0.0808], ["Ge", 0.0082, 0.4971, 0.0843], ["Ge", 0.2416, 0.763, 0.0848], ["Ge", 0.5091, 0.9869, 0.0837], ["Ge", 0.7458, 0.2546, 0.084], ["Ge", 0.5031, 0.493, 0.0875], ["Ge", 0.7607, 0.7419, 0.0868], ["Ge", 0.1475, 0.3926, 0.0433], ["Sn", 0.4146, 0.1125, 0.0273], ["Ge", 0.1176, 0.8819, 0.0397], ["Sn", 0.3754, 0.6262, 0.0471], ["Ge", 0.6175, 0.3753, 0.0426], ["Sn", 0.867, 0.1331, 0.0361], ["Ge", 0.6412, 0.8591, 0.0466], ["Sn", 0.8773, 0.6156, 0.0378], ["Ge", 0.0325, 0.2631, 0.0045], ["Ge", 0.1856, 0.0272, 0.9904], ["Ge", 0.0199, 0.7375, 0.9947], ["Ge", 0.2526, 0.5312, 0.9935], ["Ge", 0.4832, 0.2988, 0.9912], ["Ge", 0.7044, 0.006, 0.0013], ["Ge", 0.5448, 0.7111, 0.0082], ["Ge", 0.7232, 0.4971, 0.9972], ["O", 0.5759, 0.2931, 0.6826], ["O", 0.5835, 0.35, 0.7656], ["O", 0.2293, 0.335, 0.5324], ["O", 0.4852, 0.0201, 0.6526], ["In", 0.7229, 0.2906, 0.7996], ["In", 0.9651, 0.2465, 0.7376], ["Ti", 0.1519, 0.6404, 0.9169], ["O", 0.7972, 0.2709, 0.6228], ["In", 0.7558, 0.2711, 0.6784], ["O", 0.5608, 0.962, 0.4633], ["O", 0.7242, 0.8761, 0.7116], ["O", 0.3185, 0.4739, 0.7998], ["O", 0.2952, 0.5811, 0.9443], ["O", 0.1589, 0.1709, 0.0049], ["O", 0.0973, 0.0267, 0.9497], ["Ti", 0.1665, 0.9208, 0.5023], ["O", 0.1272, 0.6329, 0.9795], ["O", 0.2365, 0.5945, 0.5399], ["Ti", 0.6814, 0.5357, 0.8628], ["O", 0.6744, 0.1133, 0.7918], ["O", 0.9797, 0.7837, 0.9469], ["O", 0.4014, 0.817, 0.4179], ["Ti", 0.2542, 0.2057, 0.5028], ["In", 0.4642, 0.367, 0.8193], ["O", 0.5606, 0.0215, 0.7256], ["Ti", 0.8872, 0.5186, 0.694], ["O", 0.2433, 0.6393, 0.6366], ["In", 0.8311, 0.3857, 0.4987], ["O", 0.8967, 0.706, 0.8325], ["O", 0.0712, 0.7547, 0.8741], ["In", 0.4621, 0.0002, 0.509], ["O", 0.175, 0.6585, 0.8021], ["O", 0.1641, 0.422, 0.6701], ["O", 0.4128, 0.1154, 0.8759], ["O", 0.7648, 0.4654, 0.8235], ["O", 0.452, 0.66, 0.8966], ["O", 0.4373, 0.7511, 0.6918], ["O", 0.3832, 0.2385, 0.6472], ["O", 0.2592, 0.5673, 0.7215], ["O", 0.7923, 0.8602, 0.8857], ["Ti", 0.1896, 0.5014, 0.8312], ["O", 0.8599, 0.8587, 0.437], ["Ti", 0.4688, 0.3726, 0.636], ["O", 0.2274, 0.0867, 0.7617], ["Ti", 0.1333, 0.4764, 0.7173], ["O", 0.0384, 0.6903, 0.6098], ["O", 0.2011, 0.2278, 0.4547], ["O", 0.8452, 0.3305, 0.5553], ["O", 0.4547, 0.7281, 0.7988], ["O", 0.6544, 0.6904, 0.8442], ["O", 0.4555, 0.7822, 0.9742], ["O", 0.3987, 0.4173, 0.9746], ["Ti", 0.5693, 0.0046, 0.6074], ["O", 0.5616, 0.191, 0.4253], ["O", 0.1881, 0.1825, 0.8968], ["In", 0.7592, 0.8392, 0.8274], ["O", 0.7993, 0.5621, 0.897], ["O", 0.6215, 0.7082, 0.5364], ["O", 0.7726, 0.9548, 0.9587], ["In", 0.9074, 0.4262, 0.924], ["O", 0.3557, 0.2252, 0.8109], ["O", 0.6377, 0.0616, 0.8975], ["O", 0.1227, 0.8467, 0.5437], ["O", 0.73, 0.6752, 0.7711], ["O", 0.6013, 0.4456, 0.8978], ["O", 0.0299, 0.4812, 0.8203], ["Ti", 0.6945, 0.2713, 0.5776], ["In", 0.5003, 0.7887, 0.8567], ["O", 0.0143, 0.3056, 0.955], ["O", 0.7778, 0.1477, 0.7216], ["In", 0.193, 0.7336, 0.5833], ["O", 0.6239, 0.6071, 0.9796], ["O", 0.3413, 0.413, 0.6027], ["O", 0.612, 0.2657, 0.8475], ["O", 0.9522, 0.3156, 0.8769], ["In", 0.8413, 0.6688, 0.6012], ["In", 0.8986, 0.7088, 0.8954], ["O", 0.0692, 0.1643, 0.8183], ["O", 0.3791, 0.3611, 0.8771], ["O", 0.9224, 0.5039, 0.6389], ["Ti", 0.5815, 0.6308, 0.7899], ["O", 0.4418, 0.6542, 0.4906], ["Ti", 0.5752, 0.4307, 0.7196], ["In", 0.4694, 0.1482, 0.6944], ["Ti", 0.0871, 0.5681, 0.639], ["O", 0.7447, 0.5359, 0.5047], ["O", 0.5473, 0.5201, 0.825], ["O", 0.5556, 0.4671, 0.4654], ["O", 0.4805, 0.6421, 0.6235], ["O", 0.2232, 0.7937, 0.9277], ["O", 0.3585, 0.7631, 0.5618], ["O", 0.3278, 0.8911, 0.5001], ["In", 0.4297, 0.4812, 0.9174], ["O", 0.4619, 0.4804, 0.6772], ["O", 0.9589, 0.4881, 0.7418], ["O", 0.1024, 0.5855, 0.4368], ["Ti", 0.7097, 0.0289, 0.7472], ["In", 0.2179, 0.2878, 0.6342], ["O", 0.0876, 0.9028, 0.809], ["O", 0.9624, 0.7365, 0.7654], ["O", 0.8157, 0.1761, 0.9195], ["Ti", 0.622, 0.6208, 0.4936], ["Ti", 0.0503, 0.7556, 0.812], ["O", 0.8297, 0.6646, 0.6999], ["O", 0.1769, 0.3429, 0.8409], ["O", 0.4131, 0.1739, 0.4992], ["In", 0.8892, 0.5615, 0.7916], ["O", 0.733, 0.2871, 0.4604], ["O", 0.2227, 0.5688, 0.8762], ["Ti", 0.2681, 0.2355, 0.7648], ["O", 0.9949, 0.0751, 0.7471], ["In", 0.5503, 0.2849, 0.4792], ["O", 0.8008, 0.9119, 0.7756], ["In", 0.5633, 0.8736, 0.684], ["Ti", 0.2962, 0.2293, 0.8661], ["Ti", 0.8174, 0.7712, 0.7393], ["O", 0.437, 0.8889, 0.9041], ["O", 0.1965, 0.7525, 0.4742], ["O", 0.6666, 0.7059, 0.4514], ["O", 0.3369, 0.0364, 0.9782], ["O", 0.1956, 0.0741, 0.5191], ["Ti", 0.7892, 0.0099, 0.9111], ["O", 0.1061, 0.4581, 0.594], ["Ti", 0.2358, 0.456, 0.5642], ["In", 0.9531, 0.3402, 0.6059], ["O", 0.5877, 0.3633, 0.6046], ["In", 0.0776, 0.8997, 0.9098], ["O", 0.7634, 0.4015, 0.9587], ["O", 0.622, 0.8601, 0.6233], ["O", 0.1388, 0.3298, 0.7472], ["In", 0.5621, 0.0872, 0.8411], ["O", 0.3721, 0.2514, 0.7293], ["O", 0.0179, 0.5622, 0.9164], ["O", 0.5188, 0.5662, 0.7471], ["In", 0.3335, 0.63, 0.7691], ["O", 0.5619, 0.0484, 0.9866], ["O", 0.9503, 0.0176, 0.892], ["O", 0.9202, 0.3365, 0.6901], ["O", 0.0768, 0.218, 0.6145], ["In", 0.5281, 0.7581, 0.5815], ["O", 0.5894, 0.9153, 0.8291], ["O", 0.4999, 0.9577, 0.5641], ["O", 0.9686, 0.3989, 0.4619], ["In", 0.6656, 0.2721, 0.9102], ["Ti", 0.0173, 0.3149, 0.8302], ["O", 0.6293, 0.2753, 0.5315], ["O", 0.0604, 0.9578, 0.4641], ["Ti", 0.3906, 0.6296, 0.6628], ["O", 0.6584, 0.1211, 0.5933], ["O", 0.3765, 0.3736, 0.4336], ["In", 0.0153, 0.1716, 0.9138], ["Ti", 0.324, 0.7199, 0.5099], ["O", 0.7224, 0.4555, 0.7064], ["O", 0.5208, 0.2417, 0.9442], ["Ti", 0.3805, 0.7636, 0.9305], ["In", 0.4747, 0.0553, 0.931], ["O", 0.0465, 0.5921, 0.6895], ["Ti", 0.09, 0.047, 0.7849], ["O", 0.8981, 0.2957, 0.7911]]}, "structure_after_r2scan": {"lattice_angstrom": [[11.592, 0.0, 0.0], [0.0, 11.592, 0.0], [0.0, 0.0, 34.876]], "sites_fractional": [["Ge", 0.977, 0.9504, 0.4205], ["Ge", 0.2756, 0.2816, 0.4132], ["Ge", 0.0115, 0.4806, 0.4194], ["Ge", 0.187, 0.7137, 0.4248], ["Ge", 0.4973, 0.9388, 0.4169], ["Ge", 0.7042, 0.2448, 0.4146], ["Ge", 0.4879, 0.4844, 0.4191], ["Ge", 0.7588, 0.7663, 0.415], ["Ge", 0.1365, 0.3821, 0.3717], ["Sn", 0.3931, 0.1134, 0.3833], ["Ge", 0.1138, 0.8597, 0.3751], ["Sn", 0.3819, 0.6641, 0.3894], ["Ge", 0.6143, 0.3814, 0.3702], ["Sn", 0.8767, 0.1256, 0.3833], ["Ge", 0.6373, 0.8736, 0.3696], ["Sn", 0.871, 0.6068, 0.3779], ["Ge", 0.0046, 0.2528, 0.3346], ["Ge", 0.2472, 0.9959, 0.3363], ["Ge", 0.9948, 0.7429, 0.3323], ["Ge", 0.262, 0.5154, 0.3347], ["Ge", 0.4972, 0.2465, 0.3321], ["Ge", 0.7559, 0.0055, 0.3324], ["Ge", 0.5052, 0.7512, 0.3321], ["Ge", 0.7426, 0.4955, 0.3304], ["Ge", 0.125, 0.125, 0.2922], ["Ge", 0.375, 0.375, 0.2922], ["Ge", 0.125, 0.625, 0.2922], ["Ge", 0.375, 0.875, 0.2922], ["Ge", 0.625, 0.125, 0.2922], ["Ge", 0.875, 0.375, 0.2922], ["Ge", 0.625, 0.625, 0.2922], ["Ge", 0.875, 0.875, 0.2922], ["Ge", 0.0041, 0.9959, 0.252], ["Ge", 0.2459, 0.2541, 0.252], ["Ge", 0.0041, 0.4959, 0.252], ["Ge", 0.2459, 0.7541, 0.252], ["Ge", 0.5041, 0.9959, 0.252], ["Ge", 0.7459, 0.2541, 0.252], ["Ge", 0.5041, 0.4959, 0.252], ["Ge", 0.7459, 0.7541, 0.252], ["Ge", 0.125, 0.375, 0.2091], ["Sn", 0.375, 0.125, 0.2091], ["Ge", 0.125, 0.875, 0.2091], ["Sn", 0.375, 0.625, 0.2091], ["Ge", 0.625, 0.375, 0.2091], ["Sn", 0.875, 0.125, 0.2091], ["Ge", 0.625, 0.875, 0.2091], ["Sn", 0.875, 0.625, 0.2091], ["Ge", 0.0041, 0.2541, 0.1662], ["Ge", 0.2459, 0.9959, 0.1662], ["Ge", 0.0041, 0.7541, 0.1662], ["Ge", 0.2459, 0.4959, 0.1662], ["Ge", 0.5041, 0.2541, 0.1662], ["Ge", 0.7459, 0.9959, 0.1662], ["Ge", 0.5041, 0.7541, 0.1662], ["Ge", 0.7459, 0.4959, 0.1662], ["Ge", 0.125, 0.125, 0.126], ["Ge", 0.375, 0.375, 0.126], ["Ge", 0.125, 0.625, 0.126], ["Ge", 0.375, 0.875, 0.126], ["Ge", 0.625, 0.125, 0.126], ["Ge", 0.875, 0.375, 0.126], ["Ge", 0.625, 0.625, 0.126], ["Ge", 0.875, 0.875, 0.126], ["Ge", 0.9942, 0.0022, 0.0831], ["Ge", 0.2558, 0.2464, 0.0831], ["Ge", 0.0059, 0.5015, 0.0847], ["Ge", 0.2403, 0.7632, 0.0851], ["Ge", 0.5066, 0.9903, 0.084], ["Ge", 0.7465, 0.2548, 0.0849], ["Ge", 0.5019, 0.4939, 0.0879], ["Ge", 0.7577, 0.7453, 0.087], ["Ge", 0.1421, 0.3909, 0.0452], ["Sn", 0.3958, 0.1233, 0.0337], ["Ge", 0.1196, 0.8845, 0.0397], ["Sn", 0.3744, 0.6276, 0.0475], ["Ge", 0.6238, 0.3802, 0.0445], ["Sn", 0.8666, 0.1337, 0.0363], ["Ge", 0.6407, 0.8665, 0.0469], ["Sn", 0.8787, 0.6246, 0.0374], ["Ge", 0.0297, 0.2647, 0.0057], ["Ge", 0.1859, 0.0299, 0.9911], ["Ge", 0.0233, 0.7415, 0.9946], ["Ge", 0.2728, 0.4996, 0.9979], ["Ge", 0.494, 0.2901, 0.9961], ["Ge", 0.7109, 0.0049, 1.0], ["Ge", 0.5404, 0.7192, 0.0104], ["Ge", 0.7209, 0.5079, 0.9996], ["O", 0.5578, 0.2993, 0.6836], ["O", 0.5699, 0.359, 0.768], ["O", 0.2225, 0.3436, 0.534], ["O", 0.4947, 0.04, 0.6502], ["In", 0.7095, 0.2927, 0.7996], ["In", 0.9616, 0.288, 0.7406], ["Ti", 0.1529, 0.6308, 0.9261], ["O", 0.7762, 0.2966, 0.623], ["In", 0.7378, 0.2717, 0.6779], ["O", 0.5598, 0.9621, 0.4621], ["O", 0.7074, 0.8839, 0.7106], ["O", 0.3039, 0.4838, 0.8026], ["O", 0.2752, 0.5381, 0.9468], ["O", 0.1564, 0.1739, 0.0043], ["O", 0.0985, 0.0278, 0.9502], ["Ti", 0.1611, 0.9319, 0.5011], ["O", 0.1258, 0.6311, 0.9826], ["O", 0.2341, 0.604, 0.5416], ["Ti", 0.6747, 0.5403, 0.8638], ["O", 0.6557, 0.1169, 0.7921], ["O", 0.987, 0.7815, 0.9453], ["O", 0.3974, 0.8236, 0.4171], ["Ti", 0.2484, 0.2146, 0.503], ["In", 0.4527, 0.3721, 0.8204], ["O", 0.5323, 0.0192, 0.7267], ["Ti", 0.8737, 0.5253, 0.6921], ["O", 0.2295, 0.649, 0.6356], ["In", 0.8305, 0.3983, 0.4969], ["O", 0.8864, 0.711, 0.8311], ["O", 0.0536, 0.7897, 0.8662], ["In", 0.4609, 0.0113, 0.5062], ["O", 0.1582, 0.6695, 0.8021], ["O", 0.1511, 0.4355, 0.6702], ["O", 0.4055, 0.1229, 0.8782], ["O", 0.7513, 0.4765, 0.8224], ["O", 0.4448, 0.6627, 0.9029], ["O", 0.4256, 0.762, 0.6872], ["O", 0.3594, 0.2432, 0.6512], ["O", 0.249, 0.5881, 0.7204], ["O", 0.7875, 0.866, 0.8847], ["Ti", 0.1781, 0.5155, 0.8347], ["O", 0.8604, 0.8617, 0.4364], ["Ti", 0.4521, 0.3738, 0.6379], ["O", 0.2144, 0.1028, 0.7549], ["Ti", 0.1253, 0.497, 0.716], ["O", 0.0262, 0.6988, 0.607], ["O", 0.1988, 0.2388, 0.455], ["O", 0.8322, 0.3404, 0.5541], ["O", 0.4425, 0.7316, 0.8007], ["O", 0.6442, 0.6939, 0.8466], ["O", 0.4498, 0.792, 0.9768], ["O", 0.406, 0.4124, 0.981], ["Ti", 0.5731, 0.0141, 0.6043], ["O", 0.5635, 0.1937, 0.4275], ["O", 0.1758, 0.1828, 0.8961], ["In", 0.7461, 0.8411, 0.8268], ["O", 0.7945, 0.5702, 0.8971], ["O", 0.6289, 0.7174, 0.5379], ["O", 0.7835, 0.9508, 0.9586], ["In", 0.9027, 0.4364, 0.9258], ["O", 0.3363, 0.2342, 0.8125], ["O", 0.6362, 0.0707, 0.8981], ["O", 0.1185, 0.8541, 0.542], ["O", 0.7097, 0.687, 0.7727], ["O", 0.6008, 0.447, 0.9002], ["O", 0.0177, 0.4881, 0.8213], ["Ti", 0.6828, 0.2805, 0.5758], ["In", 0.4889, 0.7879, 0.8577], ["O", 0.0117, 0.3142, 0.9569], ["O", 0.7438, 0.1457, 0.7198], ["In", 0.1857, 0.7436, 0.5828], ["O", 0.6185, 0.6146, 0.9819], ["O", 0.3241, 0.4182, 0.6054], ["O", 0.6021, 0.2701, 0.8484], ["O", 0.9412, 0.321, 0.8789], ["In", 0.8258, 0.6788, 0.5813], ["In", 0.8987, 0.7153, 0.8931], ["O", 0.0759, 0.1859, 0.8128], ["O", 0.373, 0.3642, 0.8793], ["O", 0.9102, 0.5122, 0.6386], ["Ti", 0.5668, 0.6313, 0.7913], ["O", 0.4438, 0.6698, 0.4938], ["Ti", 0.5576, 0.4345, 0.72], ["In", 0.4528, 0.1537, 0.6956], ["Ti", 0.0675, 0.5802, 0.6368], ["O", 0.7462, 0.5488, 0.5068], ["O", 0.5321, 0.5264, 0.8291], ["O", 0.5571, 0.4825, 0.4651], ["O", 0.4675, 0.6468, 0.62], ["O", 0.2206, 0.7845, 0.9277], ["O", 0.3503, 0.7809, 0.5618], ["O", 0.3226, 0.9049, 0.4992], ["In", 0.4317, 0.4768, 0.9206], ["O", 0.4498, 0.4904, 0.677], ["O", 0.9483, 0.4913, 0.7417], ["O", 0.0845, 0.6058, 0.4357], ["Ti", 0.6836, 0.0305, 0.7467], ["In", 0.1992, 0.2976, 0.6343], ["O", 0.0733, 0.9182, 0.7984], ["O", 0.9419, 0.741, 0.764], ["O", 0.8121, 0.1789, 0.9232], ["Ti", 0.6224, 0.6311, 0.4932], ["Ti", 0.0376, 0.7735, 0.81], ["O", 0.8087, 0.666, 0.7014], ["O", 0.1645, 0.3598, 0.8475], ["O", 0.4053, 0.183, 0.4991], ["In", 0.8788, 0.5702, 0.791], ["O", 0.7293, 0.2965, 0.4621], ["O", 0.2173, 0.5861, 0.8782], ["Ti", 0.2562, 0.2486, 0.765], ["O", 0.9774, 0.111, 0.7441], ["In", 0.5414, 0.2973, 0.4774], ["O", 0.782, 0.9176, 0.775], ["In", 0.5524, 0.8828, 0.6802], ["Ti", 0.2872, 0.2347, 0.8676], ["Ti", 0.7989, 0.7778, 0.7388], ["O", 0.434, 0.8991, 0.9047], ["O", 0.1964, 0.7597, 0.4736], ["O", 0.668, 0.7148, 0.4519], ["O", 0.3376, 0.0435, 0.9807], ["O", 0.1871, 0.0846, 0.5192], ["Ti", 0.788, 0.0112, 0.9113], ["O", 0.0917, 0.4663, 0.5934], ["Ti", 0.2258, 0.4651, 0.5649], ["In", 0.9366, 0.3501, 0.6047], ["O", 0.5643, 0.3574, 0.6053], ["In", 0.0777, 0.9053, 0.9096], ["O", 0.7628, 0.4128, 0.9618], ["O", 0.6162, 0.8663, 0.6209], ["O", 0.1352, 0.3519, 0.7471], ["In", 0.553, 0.0901, 0.8429], ["O", 0.3697, 0.2686, 0.7331], ["O", 0.0136, 0.5698, 0.9144], ["O", 0.4993, 0.5694, 0.7493], ["In", 0.318, 0.6377, 0.7707], ["O", 0.5752, 0.0528, 0.9844], ["O", 0.9453, 0.0248, 0.8933], ["O", 0.8966, 0.3464, 0.6905], ["O", 0.0543, 0.227, 0.618], ["In", 0.5193, 0.7675, 0.5791], ["O", 0.5775, 0.9176, 0.831], ["O", 0.4977, 0.9704, 0.5622], ["O", 0.9687, 0.4069, 0.4606], ["In", 0.6632, 0.2719, 0.9105], ["Ti", 0.0098, 0.3272, 0.8327], ["O", 0.6099, 0.2921, 0.5318], ["O", 0.0578, 0.9676, 0.4626], ["Ti", 0.3798, 0.6377, 0.6599], ["O", 0.6689, 0.1246, 0.5891], ["O", 0.3833, 0.3761, 0.4353], ["In", 0.0059, 0.1785, 0.9164], ["Ti", 0.3201, 0.734, 0.5097], ["O", 0.7026, 0.4611, 0.7079], ["O", 0.5199, 0.2494, 0.9465], ["Ti", 0.3811, 0.7783, 0.9318], ["In", 0.4746, 0.0642, 0.9336], ["O", 0.0291, 0.6041, 0.689], ["Ti", 0.0765, 0.0674, 0.7787], ["O", 0.8858, 0.3033, 0.7948]]}, "definitions": "The barrier for holes is the channel's valence edge less the insulator's, and that for electrons is the insulator's conduction edge less the channel's. By our own rule, the glass's valence edge passes over one filled level for every 20 anions, which in oxides usually puts it 0.2 to 0.7 eV under the highest, and with nitrogen can put it further. Its conduction edge passes over up to as many empty levels that are spread over fewer than ten atoms.", "notes_on_the_results": {"caveats": ["The channel has next to no gap in this calculation, and any that the real one has would lower the barrier for electrons."]}, "run_times": ["r²SCAN and HSE06 on the channel's crystal in our DFT code (8 atoms): 55 s on 16 vCPUs (Intel Xeon).", "melt, quench and vibrations of the glass with PET-MAD, 6 runs (110 atoms): 2,303 to 4,123 s each on 4 vCPUs (AMD EPYC).", "r²SCAN relaxation of the glass in our DFT code, 6 runs (110 atoms): 194 to 642 s each on 16 vCPUs (AMD EPYC).", "levels of the glass in our DFT code, once with HSE06 and twice with dielectric-dependent PBE0, 6 runs (110 atoms): 297 to 494 s each on 16 vCPUs (AMD EPYC).", "melt and quench of the insulator on the channel with PET-MAD, 10 runs (247 atoms): 1,132 to 3,773 s each on 16 vCPUs (AMD EPYC).", "r²SCAN relaxation of the stack in our DFT code, 10 runs (247 atoms): 368 to 1,317 s each on 16 vCPUs (AMD EPYC, Intel Xeon)."]}